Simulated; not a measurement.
{"formula": "Ag8GeS6", "space_group": "Pmn2_1", "property": "spin–orbit splittings at the band edges", "method": {"name": "r²SCAN with spin–orbit coupling", "program": "dft", "known_error": "In our tests on 11 semiconductors with no atom heavier than tellurium, r²SCAN's split-off energies were typically 5% under the measured ones (in Carrier and Wei, arXiv:cond-mat/0403409), while its gaps are usually too narrow, and its spin splittings have had only one test against measurement (Sakano et al., arXiv:1205.3005)."}, "notes": ["The bands, and so the gap, were made self-consistent with spin–orbit coupling, with no atom moved.", "Coordinates of k are in the reciprocal axes of the conventional cell.", "The remaining notes are on the crystal's structure and ground state.", "r²SCAN puts Cu's and Ag's filled d levels too high, so such a compound's gap is typically 0.6 to 1.1 eV too narrow, and can close."], "caution": "Some of these results are doubtful; see the notes after them.", "values": {"r²SCAN_gap_without_the_coupling_eV": 0.6, "r²SCAN_gap_with_the_coupling_eV": 0.55, "valence_top_at": "near k = (0.12, 0.08, 0)", "conduction_bottom_at": "Γ", "valence_spin_splitting_meV": 70, "valence_spin_splitting_coefficient_α_eV_Å": 1.1, "conduction_spin_splitting_meV": 0, "conduction_spin_splitting_coefficient_α_eV_Å": "under 0.05"}, "measured": ["Measured on Ag8GeS6 (α''): band gap 1.39 eV (293 K, photoconductivity red edge).", "Measured on Ag8GeS6 (Pna21): band gap 1.39 eV (single crystal, photocurrent quantum yield spectra)."], "structure": {"cell": {"a": 7.672, "b": 7.48, "c": 10.54}, "sites": [["Ag", "2a", 0, 0.124, 0], ["Ag", "2a", 0, 0.2122, 0.442], ["Ag", "4b", 0.2018, 0.647, 0.1167], ["Ag", "4b", 0.2041, 0.6059, 0.8279], ["Ag", "4b", 0.2034, 0.0303, 0.2308], ["Ge", "2a", 0, 0.7457, 0.483], ["S", "2a", 0, 0.3038, 0.2122], ["S", "2a", 0, 0.5081, 0.6117], ["S", "2a", 0, 0.7873, 0.9649], ["S", "2a", 0, 0.983, 0.61], ["S", "4b", 0.2402, 0.7452, 0.3646]], "relaxed_in": "r²SCAN", "starting_structure": "a calculated one from the Alexandria database"}, "ground_state": {"method": "r²SCAN", "program": "dft", "energy_above_hull_meV_per_atom": 0, "magnetic_order": "none"}, "notes_on_the_results": {"notes": ["r²SCAN's gap with the coupling, 0.55 eV, is well under HSE06's with spin–orbit coupling, 1.14, which can make the spin splittings many times too large.", "Without the coupling, neither edge is a threefold level that lies clear of the other bands, so no split-off energy is given.", "Spins at the valence edge: the band's two branches lie 70 meV apart. The edge lies 0.124 Å⁻¹ from Γ, where time reversal makes them meet, and 35 meV higher than the band there. Near Γ they part by 2αk, with a linear coefficient α of 1.11 eV Å along [0 1 0] and next to nothing across it. The edge's offset is partly in a direction with less splitting, and parts the levels only as 0.070 Å⁻¹ would at the largest α. The spins keep mostly to one axis, along [1 0 0]. Their component along it makes up 100% of their squared length, with each direction of k weighted by its splitting squared. Rashba's pattern makes up 49% of the spins' squared length, with the same weights.", "Spins at the conduction edge: the band's two branches lie within 1 meV of each other. Near Γ they have no splitting that is linear in k, or one with a coefficient under 0.05 eV Å. The fit gives about 0.043, which is too small to be resolved here."]}, "run_times": {"this_property": ["r²SCAN+SOC single point with band energies (30 atoms, 24 k-points, with a search for the band edges over many further k-points): 9.0 min on 16 vCPUs (Intel Xeon)."]}}